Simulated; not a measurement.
{"material": "amorphous Hf₅₉Al₃₅Y₆ oxide", "family": "amorphous high-κ oxides", "design": {"base": "Hf", "second": "Y", "second_percent": 6, "third": "Al", "third_percent": 35, "fourth": null, "fourth_percent": 0, "nitrogen": 0}, "nominal_atomic_percent": {"Al": 12.52, "Hf": 21.11, "O": 64.22, "Y": 2.15}, "method": "One cell of this glass, which learned potentials quenched from the melt and DFT then relaxed. One cell's values scatter about the glass's. Springs kept the hot anions from pairing. So fast a quench leaves more disorder than a real glass has, and the composition may really crystallise or unmix. VASP then calculated the cells in r²SCAN+rVV10 at one k-point, without spin. A cell counts as relaxed if no force is over 0.15 eV/Å. A learned potential proposes how the ions follow a strain or a field, and directions in which it slides are pinned. That can leave one cell's modulus a fifth too high. The moduli are Voigt's averages, an upper bound. Neighbours are counted within 1.32 times the cation's usual distance to its three nearest anions, and their means are over the cations. The mean bond length averages each kind of bond's median. The formation energy is from the elements' crystals and molecules, whose runs had their own cutoff and k-meshes, with no correction. The electrons' responses are plain r²SCAN's. The spectrum is of independent electrons on a finer mesh, with the empty bands raised by HSE06's shift. Tauc's line is fitted where α is 30,000 to 200,000 per cm, and no gap is given where it ends well below the cells' lowest transitions. The index is at 633 nm, from ε∞ in a finite field, with that spectrum's dispersion.", "check_against_measurements": {"summary": "Against measurements on dense films and bulk glasses of oxides and oxynitrides, this method's mean error, and its root-mean-square error in a change, were: density 1% low and 5% (45 cases); Young's modulus 18% low and 21% (29 cases); index 1% high and 3% (34 cases); dielectric constant κ 3% low and 37% (76 cases); Tauc gap 13% low and 23% (31 cases, and 1 with no value). Over amorphous materials of all sorts, they were 1% high and 2% for 50 bond lengths, and 1% high and 13% for 53 coordination numbers. No formation energy or thermal conductivity was compared.", "properties": {"density": {"bar": "met", "least_change_taken_as_resolved": "12%"}, "Young's modulus": {"bar": "missed, with an error in a change of 21% (23% among films), against a bar of 11% and 64% for predicting no change", "least_change_taken_as_resolved": "26%"}, "refractive index": {"bar": "missed, with an error in a change of 4.1% among films, against a bar of 3.5% and 19% for predicting no change", "least_change_taken_as_resolved": "7%"}, "dielectric constant κ": {"bar": "missed, with an error in a change of 37% (45% among films), against a bar of 15% and 90% for predicting no change", "least_change_taken_as_resolved": "57%"}, "Tauc gap": {"bar": "missed, with an error in a change of 23%, against a bar of 9% and 39% for predicting no change", "least_change_taken_as_resolved": "26%"}, "mean bond length": {"bar": "missed, with an error in a change of 2.7% among films, against a bar of 2% and 22% for predicting no change", "least_change_taken_as_resolved": "4%"}, "mean coordination number": {"bar": "missed, with an error in a change of 13% (15% among films), against a bar of 10% and 69% for predicting no change", "least_change_taken_as_resolved": "17%"}}}, "atoms_in_the_cell": {"Al": 12, "Hf": 21, "O": 63, "Y": 2}, "density_g_per_cm3": 7.338, "youngs_modulus_gpa": 166.195, "mean_coordination": 5.943, "mean_bond_length_angstrom": 2.043, "formation_energy_ev_per_atom": -3.575, "static_dielectric_constant": 13.993, "refractive_index": 1.946, "tauc_gap_ev": 5.69, "bulk_modulus_gpa": 126.997, "shear_modulus_gpa": 64.824, "electronic_dielectric_constant": 3.693, "hse06_gap_between_levels_at_gamma_ev": 5.561, "failures": [], "structure_from_the_learned_potential": {"cubic_cell_side_angstrom": 10.607, "positions_angstrom": {"Al": [[3.687, 9.584, 10.353], [10.039, 8.392, 5.421], [10.158, 1.489, 8.733], [6.045, 8.904, 8.065], [4.654, 9.969, 5.336], [7.697, 2.927, 7.25], [5.118, 6.82, 6.162], [7.866, 6.804, 4.322], [4.878, 2.942, 3.282], [3.065, 5.179, 6.935], [9.668, 0.465, 6.273], [9.145, 8.826, 8.549]], "Hf": [[6.805, 5.406, 1.833], [2.002, 0.167, 6.083], [0.141, 5.424, 5.843], [5.156, 6.592, 9.62], [1.026, 6.198, 2.21], [2.422, 7.383, 4.832], [0.42, 9.339, 0.27], [4.689, 8.063, 2.722], [7.819, 5.84, 7.194], [9.831, 3.232, 0.845], [10.589, 0.813, 3.145], [1.972, 7.74, 8.205], [6.689, 3.08, 9.966], [4.752, 2.832, 6.612], [9.649, 6.413, 10.269], [1.899, 3.368, 4.04], [3.612, 5.002, 1.047], [8.406, 8.38, 1.912], [5.607, 0.497, 2.092], [8.019, 0.071, 10.476], [2.426, 1.633, 0.801]], "O": [[3.007, 3.454, 7.528], [1.598, 1.431, 4.43], [0.143, 7.904, 9.146], [9.164, 6.734, 5.785], [6.7, 2.962, 5.791], [0.899, 7.652, 6.304], [10.091, 5.094, 1.579], [8.901, 8.249, 3.896], [9.286, 9.359, 6.812], [3.019, 9.329, 4.958], [10.0, 10.453, 9.395], [8.635, 7.017, 8.524], [0.544, 6.681, 4.108], [6.328, 1.263, 0.27], [3.902, 3.12, 4.688], [4.891, 8.691, 9.397], [4.054, 0.85, 6.129], [0.313, 9.934, 4.954], [4.464, 7.093, 4.49], [1.835, 5.758, 0.366], [3.431, 6.051, 9.049], [5.101, 4.46, 2.457], [5.493, 8.934, 6.438], [9.17, 2.095, 2.352], [9.257, 1.184, 4.73], [2.447, 4.712, 2.639], [1.277, 5.532, 7.612], [8.804, 1.58, 7.468], [4.305, 9.604, 1.402], [3.314, 0.618, 10.036], [0.988, 2.551, 2.163], [2.685, 7.486, 2.724], [4.879, 6.78, 1.072], [5.559, 4.742, 10.444], [10.482, 7.645, 1.313], [7.421, 9.743, 8.739], [1.38, 0.013, 1.531], [4.839, 4.993, 6.645], [6.355, 2.017, 3.22], [2.314, 9.542, 7.635], [6.729, 7.356, 2.881], [3.952, 1.807, 2.206], [6.038, 2.32, 8.174], [7.782, 3.885, 0.936], [0.048, 3.9, 4.525], [9.558, 10.154, 1.749], [0.674, 2.242, 10.019], [5.373, 9.847, 3.731], [3.181, 3.389, 0.051], [3.368, 7.036, 6.74], [2.245, 8.609, 10.209], [2.221, 5.158, 5.309], [6.755, 6.514, 5.61], [8.965, 4.276, 6.455], [7.03, 9.751, 1.449], [7.49, 4.282, 8.484], [6.125, 7.043, 7.936], [8.689, 2.009, 10.005], [7.929, 5.2, 3.485], [10.083, 4.598, 9.676], [8.876, 8.736, 10.473], [0.543, 1.075, 7.199], [7.885, 6.655, 0.664]], "Y": [[8.287, 3.071, 4.2], [1.645, 4.153, 9.253]]}}, "structure_relaxed_by_dft": {"cubic_cell_side_angstrom": 10.597, "positions_angstrom": {"Al": [[3.687, 9.575, 10.344], [10.031, 8.368, 5.415], [10.143, 1.484, 8.728], [6.029, 8.911, 8.059], [4.647, 9.963, 5.321], [7.693, 2.929, 7.245], [5.118, 6.843, 6.159], [7.856, 6.793, 4.311], [4.872, 2.952, 3.27], [3.072, 5.176, 6.923], [9.654, 0.457, 6.268], [9.128, 8.809, 8.55]], "Hf": [[6.789, 5.392, 1.833], [2.002, 0.168, 6.073], [0.137, 5.413, 5.846], [5.194, 6.575, 9.609], [1.004, 6.199, 2.22], [2.415, 7.375, 4.833], [0.417, 9.329, 0.27], [4.682, 8.059, 2.72], [7.806, 5.836, 7.178], [9.82, 3.229, 0.843], [10.585, 0.806, 3.134], [1.977, 7.718, 8.219], [6.68, 3.075, 9.958], [4.758, 2.836, 6.601], [9.652, 6.392, 10.263], [1.903, 3.37, 4.025], [3.586, 5.047, 1.028], [8.392, 8.359, 1.904], [5.606, 0.501, 2.096], [8.021, 0.072, 10.483], [2.419, 1.635, 0.793]], "O": [[3.007, 3.452, 7.51], [1.595, 1.433, 4.425], [0.142, 7.895, 9.144], [9.147, 6.718, 5.778], [6.694, 2.987, 5.784], [0.891, 7.625, 6.305], [10.069, 5.09, 1.568], [8.894, 8.235, 3.891], [9.28, 9.34, 6.813], [3.016, 9.326, 4.94], [9.987, 10.437, 9.388], [8.636, 6.996, 8.516], [0.53, 6.686, 4.113], [6.327, 1.261, 0.277], [3.902, 3.128, 4.682], [4.884, 8.672, 9.393], [4.052, 0.853, 6.115], [0.323, 9.91, 4.952], [4.454, 7.097, 4.489], [1.782, 5.775, 0.345], [3.45, 6.029, 9.071], [5.071, 4.467, 2.439], [5.463, 8.915, 6.434], [9.163, 2.073, 2.344], [9.253, 1.173, 4.724], [2.424, 4.718, 2.62], [1.294, 5.535, 7.611], [8.792, 1.576, 7.459], [4.306, 9.604, 1.401], [3.317, 0.62, 10.017], [0.99, 2.554, 2.162], [2.68, 7.46, 2.713], [4.885, 6.789, 1.062], [5.556, 4.731, 10.447], [10.459, 7.642, 1.319], [7.413, 9.726, 8.738], [1.382, 0.013, 1.539], [4.849, 5.0, 6.647], [6.351, 2.033, 3.214], [2.305, 9.515, 7.616], [6.719, 7.339, 2.874], [3.945, 1.809, 2.206], [6.037, 2.308, 8.16], [7.776, 3.87, 0.941], [0.049, 3.902, 4.506], [9.549, 10.14, 1.721], [0.679, 2.222, 10.022], [5.381, 9.835, 3.728], [3.165, 3.408, 0.068], [3.369, 7.03, 6.741], [2.245, 8.602, 10.204], [2.215, 5.155, 5.305], [6.742, 6.511, 5.593], [8.97, 4.263, 6.466], [7.028, 9.745, 1.46], [7.469, 4.286, 8.477], [6.137, 7.053, 7.922], [8.686, 2.009, 9.99], [7.927, 5.192, 3.479], [10.069, 4.567, 9.665], [8.862, 8.713, 10.458], [0.54, 1.072, 7.199], [7.873, 6.637, 0.654]], "Y": [[8.282, 3.057, 4.188], [1.648, 4.139, 9.234]]}}, "run_times": ["melt and quench on the learned potential PET-MAD-S 1.6 (with VASP's single points, to correct its pressure), 6 runs (98 to 103 atoms): 3,078 to 6,313 s each on 4 vCPUs (AMD EPYC, Intel Xeon).", "r²SCAN+rVV10 relaxation in VASP, 6 runs (98 to 103 atoms): 428 to 1,404 s each on 16 vCPUs (AMD EPYC).", "r²SCAN response to a field in VASP, 4 runs (98 to 103 atoms): 696 to 3,084 s each on 16 vCPUs (AMD EPYC, Intel Xeon).", "r²SCAN+rVV10 force constants in VASP, 4 runs (98 to 103 atoms): 432 to 809 s each on 16 vCPUs (AMD EPYC, Intel Xeon).", "r²SCAN+rVV10 elastic constants in VASP, 6 runs (98 to 103 atoms): 824 to 1,510 s each on 16 vCPUs (AMD EPYC, Intel Xeon).", "HSE06 levels in VASP, 4 runs (98 to 103 atoms): 204 to 267 s each on 16 vCPUs (AMD EPYC, Intel Xeon).", "r²SCAN optical spectrum in VASP, 4 runs (98 to 103 atoms): 563 to 837 s each on 16 vCPUs (AMD EPYC, Intel Xeon)."]}